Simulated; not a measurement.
{"formula": "ScZrFeIr", "space_group": "F-43m", "property": "magnetocrystalline anisotropy and orbital moments", "method": {"name": "r²SCAN with spin–orbit coupling, in the projected form, by second variation, summed by tetrahedra", "program": "dft", "known_error": "On 20 ferromagnetic metals in our tests, given their measured structures and orders, it had the measured easy direction for 16 and the anisotropy constant within a factor of two for 10, but another order can reverse its sign. r²SCAN has no unique form for spins that can tilt. On 60 random magnets with small cells, in the DFT code but with smearing, older PAW data and coarser k-meshes, the spin–orbit part in its multicollinear form, which we trust less, differed from the projected form's by a median of 21%, and had the other sign for 6. In the projected form, second variation came within 10% of self-consistent runs for 56 of the 58 of those that had both."}, "notes": ["With so heavy an element, second variation can be a third off a self-consistent result.", "The anisotropy is for 0 K, and includes the dipolar energy. We haven't tested the orbital moments against measurements.", "The remaining notes are on the crystal's structure and ground state.", "r²SCAN puts the magnetic metals Cr, Fe and Co too low in energy beside many of their compounds, so one that has been made can seem unstable, most of all where that element is among its competing phases.", "r²SCAN can give a metal moments that are too large, or that the real one lacks, and can choose the wrong order."], "caution": "The crystal's structure or ground state is in some doubt; see the notes after the results.", "structure": {"cell": {"a": 6.428}, "sites": [["Sc", "4a", 0, 0, 0], ["Zr", "4b", 0.5, 0.5, 0.5], ["Fe", "4c", 0.25, 0.25, 0.25], ["Ir", "4d", 0.75, 0.75, 0.75]], "relaxed_in": "r²SCAN", "starting_structure": "a calculated one from the Alexandria database"}, "values": {"anisotropy_constant_MJ_per_m3": -12.0, "anisotropy_energy_meV_per_magnetic_atom": -5.0, "easy_plane_at_right_angles_to": "c", "direction_is_clear_of_the_k_point_error": true, "orbital_moments_μB": {"spins along c": {"Fe": 0.011, "Ir": 0.023}, "spins along a": {"Fe": 0.02, "Ir": 0.012}}}, "ground_state": {"method": "r²SCAN", "program": "dft", "energy_above_hull_meV_per_atom": 95, "magnetic_order": "antiferromagnetic"}, "notes_on_the_results": {"notes": ["In the calculated order, spins are opposed in 2/3 of the Fe–Fe pairs at 4.55 Å and in none at 6.43 Å. The real crystal's pattern can be another.", "Spin–orbit coupling is added to the collinear state by second variation. In r²SCAN the spin moments within atomic spheres are Fe ±1.57, Ir ±0.09 μB.", "The spins lie in the plane at right angles to c. Along c they cost 4.99 meV per magnetic atom more, so K = −12.03 MJ/m³, to within about 0.15 from the k-points and how they are summed. The order has less symmetry than the crystal, and this is for the domain whose spins are reversed by the shortest step along [011] and kept by that along [110].", "In meV per magnetic atom, the energy along a less that along c is made of −4.89 from spin–orbit coupling in second variation with smearing, −0.10 from removing the smearing and +0.00 from the dipolar fields between the atoms (without a sample's shape). Half the change in each element's spin–orbit energy is Sc +0.04, Zr +0.31, Fe −0.09, Ir −4.82. That splits what two elements cause together equally between them, and would add up to the first part if second order were exact.", "Orbital moments are means over a site's atoms, projected on orthogonalised (Löwdin) atomic orbitals, in second variation, and positive where parallel to the atom's spin.", "The dipolar part is summed over the spin density of the run without spin–orbit coupling. It leaves out each atom's field on itself, taking an atom to be all the points that lie nearest to it.", "In its projected form, r²SCAN sees the spin density only along the direction that is being tested, so a tilt of the spins away from that direction has no exchange field.", "The finest k-mesh has 2,048 points. The directions' energies are summed on it by tetrahedra, which have no smearing but converge more slowly with the k-mesh. The density, the spin and orbital moments and the elements' shares have a Gaussian smearing of 0.1 eV. The PAW data and the cutoff, of 627 eV, are the defaults of the DFT code.", "The remaining notes are on the crystal's structure and ground state.", "In its magnetic order, a distortion strains the crystal by up to 0.4%, which is averaged out in the structure that is given."]}, "run_times": {"this_property": ["r²SCAN single point (8 atoms, 256 k-points, spin-polarised): 26 s on 4 vCPUs (Intel Xeon).", "NumPy and SciPy, dipolar sum over the spin density: 4 s on 4 vCPUs (Intel Xeon).", "r²SCAN single point with force-theorem magnetic anisotropy, continued from the converged state (8 atoms, 256 k-points, 2,048-point k-mesh for the non-self-consistent bands, spin-polarised): 3.7 min on 4 vCPUs (Intel Xeon).", "Together these used 17 vCPU-minutes."]}}